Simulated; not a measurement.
{"formula": "MgTi3Pt4", "space_group": "Pmma", "property": "Bader charges", "method": {"name": "r²SCAN, with Bader's analysis of the density", "program": "our DFT code", "known_error": "In our tests on over 100 crystals, our DFT code's and VASP's mean charges of an element differed by 0.01 e in the median, and by about 0.3 e at most, in perchlorates, where our DFT code's match a calculation with all the electrons."}, "notes": ["Sites are numbered by element in the order of the structure's list, and are given only where an element's atoms differ by 0.05 e or more.", "A Bader charge is not an oxidation state: in a salt it's usually smaller, and in an alloy it also counts how the atoms share the space.", "Our own script averages the atoms' charges, and gives any maximum of the density on a bond between two like atoms of a non-metal or metalloid to those atoms.", "Electrons between the atoms, as in an electride, count as an atom's unless the density has a maximum there.", "The values leave out spin–orbit coupling.", "The remaining notes are on the crystal's structure and ground state.", "r²SCAN can give a metal moments that are too large, or that the real one lacks, and can choose the wrong order."], "values": {"mean_charges_e": {"Mg": 1.61, "Ti": 1.47, "Pt": -1.5}, "charges_of_unlike_sites_e": {"Ti1": 1.49, "Ti2": 1.48, "Ti3": 1.43}, "mean_basin_volumes_Å3": {"Mg": 5.1, "Ti": 9.8, "Pt": 22.4}}, "structure": {"cell": {"a": 9.146, "b": 5.672, "c": 4.774}, "sites": [["Mg", "2a", 0, 0, 0], ["Ti", "2b", 0, 0.5, 0], ["Ti", "2e", 0.25, 0, 0.3958], ["Ti", "2f", 0.25, 0.5, 0.3897], ["Pt", "4h", 0, 0.2509, 0.5], ["Pt", "4k", 0.25, 0.2515, 0.8851]], "relaxed_in": "r²SCAN", "starting_structure": "a calculated one from the Alexandria database"}, "ground_state": {"method": "r²SCAN", "program": "our DFT code", "energy_above_hull_meV_per_atom": 44, "magnetic_order": "antiferromagnetic"}, "run_times": {"this_property": ["Our DFT code, r²SCAN single point with Bader charges (32 atoms, 192 k-points, spin-polarised): 2.6 min on 16 vCPUs (Intel Xeon)."]}}